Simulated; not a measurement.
{"formula": "Ba4MgIr3O12", "space_group": "R-3m", "property": "magnetic moments under pressure", "method": {"name": "r²SCAN, from cells of slightly less and more volume with the shape and atoms relaxed, at 0 K", "program": "dft", "known_error": "In our tests of r²SCAN on three strongly magnetic metals, the net moment's fall with pressure was within 12% of the measured one in two of them, but three times too small in YFe₂, and in 29 crystals whose d ln m/d ln V was 1 or more, another meta-GGA found no magnetic order in half, and typically differed by a factor of two in the rest."}, "notes": ["The values leave out spin–orbit coupling.", "The remaining notes are on the crystal's structure and ground state.", "Without a U, r²SCAN can turn an insulating oxide or halide with moments into a metal.", "The magnetic orders were compared without spin–orbit coupling, which is strong on Ir, and can change which is lowest.", "r²SCAN can give a metal moments that are too large, or that the real one lacks, and can choose the wrong order."], "caution": "Some of these results are doubtful; see the notes after them.", "structure": {"cell": {"a": 5.772, "c": 28.816}, "sites": [["Ba", "6c", 0, 0, 0.1242], ["Ba", "6c", 0, 0, 0.2905], ["Mg", "3a", 0, 0, 0], ["Ir", "3b", 0, 0, 0.5], ["Ir", "6c", 0, 0, 0.4111], ["O", "18h", 0.1569, 0.8431, 0.4559], ["O", "18h", 0.1617, 0.8383, 0.6257]], "relaxed_in": "r²SCAN", "starting_structure": "a guess, made by putting other elements into another crystal's structure, and relaxing or resizing it with learned potentials"}, "values": {"log_moment_slope_with_log_volume": 1.53, "hydrostatic_bulk_modulus_GPa": 109}, "ground_state": {"method": "r²SCAN", "program": "dft", "energy_above_hull_meV_per_atom": 0, "magnetic_order": "antiferromagnetic"}, "notes_on_the_results": {"notes": ["With 2% less and more volume (steps of 0.02 in ln V), and the shape and atoms relaxed, in the same magnetic order, the pressure changes by +2.31 and −2.05 GPa, which is a bulk modulus of 109 GPa. Each 1% of volume changes a by 0.33% and c by 0.33%.", "The integral of the spin density's size, which is 0.18 μB per atom, changes by −2.95% when squeezed and by +3.18% when stretched, so d ln m/d ln V is 1.53.", "Its elastic constants didn't settle whether the structure is mechanically stable, and these results are for it with its symmetry kept.", "The remaining notes are on the crystal's structure and ground state.", "The Ir ions lie on a symmetry axis and, by a rough count from the net moment, may have their d level partly filled. Uniform strains that split it led to no clearly lower state, but no run started from a Jahn–Teller distortion that alternates from ion to ion. So r²SCAN could have missed a gap that needs such a distortion, or an order of the orbitals or charges."]}, "run_times": {"this_property": ["r²SCAN relaxation in a fixed cell, 7 runs (20 atoms, 392 k-points, spin-polarised): from 44 s (2 steps) to 80 s (5 steps) on 16 vCPUs (AMD EPYC), summing to 7.2 min."]}}